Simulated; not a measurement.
{"formula": "Sr2MgFeO6", "space_group": "Fm-3m", "property": "relaxed structure and formation energy", "method": {"name": "r²SCAN+U (U = 2.5 eV on Fe)", "program": "dft", "known_error": "On oxides and halides with a U in our tests, it missed measured formation enthalpies by 0.03 eV per atom and volumes by 1% on average. Its competing phases and elements may have used any of our builds. Put on one zero, their energies agreed within 0.13 meV per atom in nine of ten, but about one magnetic run in fifty ended in another state."}, "notes": ["A learned potential took the relaxation's first steps, and DFT finished it. No distortion of lower symmetry was looked for, except any that an order of spins or orbitals brings, so the crystal may be unstable against one.", "The hull is built from a list of measured and predicted phases of these elements, in the same method. Most of those were relaxed by a learned potential and then loosely by DFT, which in a few left the potential's cell as it was.", "The energies of the metals with a U, and of O₂, F₂ and Cl₂, each have a shift that is fitted to measured formation enthalpies.", "The states at the Fermi level are averaged over about 0.1 eV.", "The formation energy is relative to fcc Sr (ferromagnetic in r²SCAN, unlike the real metal; the moments lower that metal by about 8 meV per Sr atom), hcp Mg, Fe's fitted energy and O₂'s fitted energy.", "Our list of phases has no other structure of this formula, so none was compared.", "r²SCAN+U can choose the wrong magnetic order, or give one to a crystal that really has none."], "caution": "Some of these results are doubtful; see the notes after them.", "values": {"formation_energy_eV_per_atom": -2.329, "energy_above_hull_meV_per_atom": 57, "band_gap_eV": 0.0, "states_at_fermi_level_per_eV_per_atom": 0.26, "unenhanced_sommerfeld_coefficient_mJ_per_K2_per_mol_of_atoms": 0.61, "density_g_per_cm3": 5.04, "volume_Å3_per_atom": 11.58, "magnetic_order": "ferromagnetic", "kind_of_order_is_decided_in_this_method": true, "net_moment_μB_per_formula_unit": 4.0, "dimensions_of_bonding": 3, "is_polar": false, "nearest_neighbours_Å": {"Fe–O": 1.84, "Mg–O": 2.03, "Sr–O": 2.74}, "neighbours": {"Sr": "12 O at 2.74 Å [SrO₁₂ cuboctahedron]", "Mg": "6 O at 2.03 Å [MgO₆ octahedron]", "Fe": "6 O at 1.84 Å [FeO₆ octahedron]", "O": "1 Fe at 1.84 Å, 1 Mg at 2.03 Å and 4 Sr at 2.74 Å"}, "shortest_distances_of_other_pairs_Å": {"Sr–Mg": 3.35, "Sr–Fe": 3.35, "Sr–Sr": 3.87, "Mg–Fe": 3.87}, "lowest_mixture_of_other_formulas": [{"formula": "SrFeO3", "space_group": "Pm-3m", "share_of_atoms": 0.5, "formation_energy_eV_per_atom": -2.236, "structure_is_from": "the Materials Project"}, {"formula": "SrO2", "space_group": "C2/c", "share_of_atoms": 0.3, "formation_energy_eV_per_atom": -2.196, "structure_is_from": "OQMD"}, {"formula": "MgO", "space_group": "Fm-3m", "share_of_atoms": 0.2, "formation_energy_eV_per_atom": -3.047, "structure_is_from": "the Materials Project"}], "energy_above_that_mixture_meV_per_atom": 57}, "structure": {"cell": {"a": 7.736}, "sites": [["Sr", "8c", 0.25, 0.25, 0.25], ["Mg", "4a", 0, 0, 0], ["Fe", "4b", 0.5, 0.5, 0.5], ["O", "24e", 0.2625, 0, 0]], "relaxed_in": "r²SCAN+U (U = 2.5 eV on Fe)", "before_relaxation": {"source": "a calculated one from the Alexandria database", "space_group": "Fm-3m", "cell": {"a": 7.844}, "sites": [["Sr", "8c", 0.25, 0.25, 0.25], ["Mg", "4a", 0, 0, 0], ["Fe", "4b", 0.5, 0.5, 0.5], ["O", "24e", 0.2613, 0, 0]]}}, "notes_on_the_results": {"notes": ["Through its 12 O, Sr shares faces with 6 Sr, 4 Mg and 4 Fe, and corners with 12 Sr. Through its 6 O, Mg shares faces with 8 Sr, and corners with 6 Fe. Through its 6 O, Fe shares faces with 8 Sr, and corners with 6 Mg.", "The SrO₂ in the mixture lies 9 meV per atom below a measured form, which is in space group I4/mmm (COD 1010114).", "The Fe ions lie on a symmetry axis and, by a rough count from the net moment, may have their d level partly filled. Uniform strains that split it led to no clearly lower state, but no run started from a Jahn–Teller distortion that alternates from ion to ion. So r²SCAN+U could have missed a gap that needs such a distortion, or an order of the orbitals or charges.", "Occupations of the d shells' natural orbitals, out of 1 for each spin, with U = 2.5 eV on Fe: Fe, majority 0.99 × 3, 0.63 × 2 and minority 0.44 × 2, 0.24 × 3.", "The electrons with a U may settle in several states, and this is the lowest that a search found in this cell.", "It has no gap, as the valence and conduction bands overlap, by at least 0.62 eV.", "The crystal comes out as a metal with its U, which suits insulators: a U favours moments, and an order of charges or orbitals that would open a gap can be missed."]}, "run_times": {"relaxation_and_ground_state": ["The learned potential PET-OMat, first guess at the structure, which DFT may not use (10 atoms): 8 s on 4 vCPUs (Intel Xeon).", "r²SCAN+U single point, 26 runs (spin-polarised): from 6 s (10 atoms, 5×5×5 k-mesh) to 21 s (20 atoms, 108 k-points, light settings) on 4 vCPUs (AMD EPYC), summing to 5.2 min.", "r²SCAN+U single point, 3 runs (spin-polarised): from 15 s (20 atoms, 500 k-points) to 35 s (40 atoms, 256 k-points) on 16 vCPUs (AMD EPYC), summing to 67 s.", "r²SCAN+U search for the lowest filling of the orbitals, 2 runs (10 atoms, 3×3×3 k-mesh, spin-polarised, light settings): 6 to 16 s each on 4 vCPUs (AMD EPYC).", "r²SCAN+U relaxation, 3 runs (spin-polarised): from 10 s (10 atoms, 7×7×7 k-mesh, 5 steps) to 28 s (40 atoms, 100 k-points, 4 steps) on 16 vCPUs (AMD EPYC), summing to 58 s.", "r²SCAN+U single point (10 atoms, 6×6×6 k-mesh, light settings): 6 s on 4 vCPUs (AMD EPYC).", "r²SCAN+U single point with band energies, 2 runs (10 atoms, 1,024 k-points, spin-polarised): 10 s (bands at 72 k-points) and 14 s (bands at 232 k-points) on 16 vCPUs (AMD EPYC).", "r²SCAN+U single point with band energies, 4 runs (10 atoms, 1,024 k-points, spin-polarised): from 17 s to 18 s (both of those: bands at 15 k-points) on 4 vCPUs (AMD EPYC), summing to 69 s.", "Together these used 67 vCPU-minutes."]}}